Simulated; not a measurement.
{"formula": "NiPtZnIn", "space_group": "F-43m", "property": "relaxed structure and formation energy", "method": {"name": "r²SCAN", "program": "our DFT code", "known_error": "On alloys and other crystals with few anions or none in our tests, it missed measured formation enthalpies by 0.05 eV per atom and volumes by 1.5% on average. Its competing phases and elements may have used any of our builds. Put on one zero, their energies agreed within 0.13 meV per atom in nine of ten, but about one magnetic run in fifty ended in another state."}, "notes": ["A learned potential took the relaxation's first steps, and DFT finished it. No distortion of lower symmetry was looked for, except any that an order of spins or orbitals brings, so the crystal may be unstable against one.", "The values with spin–orbit coupling rest on a further run, with no atom moved. All the others leave it out. In our tests on six compounds, our DFT code and VASP differed by 0.01 eV per atom on average in the coupling's effect on the formation energy.", "The hull is built from a list of measured and predicted phases of these elements, in the same method. Most of those were relaxed by a learned potential and then loosely by DFT, which in a few left the potential's cell as it was.", "In our tests the cohesive energies of 22 transition metals missed by 0.4 eV per atom on average, and a compound carries its elements' errors in proportion.", "The states at the Fermi level are averaged over about 0.1 eV.", "Our list of phases has no other structure of this formula, so none was compared."], "structure": {"cell": {"a": 6.195}, "sites": [["Ni", "4a", 0, 0, 0], ["Pt", "4b", 0.5, 0.5, 0.5], ["Zn", "4c", 0.25, 0.25, 0.25], ["In", "4d", 0.75, 0.75, 0.75]], "relaxed_in": "r²SCAN", "before_relaxation": {"source": "a calculated one from the Open Quantum Materials Database", "space_group": "F-43m", "cell": {"a": 6.254}, "sites": [["Ni", "4a", 0, 0, 0], ["Pt", "4b", 0.5, 0.5, 0.5], ["Zn", "4c", 0.25, 0.25, 0.25], ["In", "4d", 0.75, 0.75, 0.75]]}}, "values": {"formation_energy_eV_per_atom": -0.33, "energy_above_hull_meV_per_atom": 125, "cohesive_energy_eV_per_atom": 3.88, "band_gap_eV": 0.0, "states_at_fermi_level_per_eV_per_atom": 0.46, "unenhanced_sommerfeld_coefficient_mJ_per_K2_per_mol_of_atoms": 1.09, "density_g_per_cm3": 12.13, "volume_Å3_per_atom": 14.86, "magnetic_order": "none", "formation_energy_with_spin_orbit_eV_per_atom": -0.314, "band_gap_with_spin_orbit_eV": 0.0, "states_at_fermi_level_with_spin_orbit_per_eV_per_atom": 0.47, "dimensions_of_bonding": 3, "is_polar": false, "nearest_neighbours_Å": {"Ni–In": 2.68, "Ni–Zn": 2.68, "Pt–Zn": 2.68}, "neighbours": {"Ni": "4 Zn at 2.68 Å, 4 In at 2.68 Å and 6 Pt at 3.10 Å", "Pt": "4 Zn at 2.68 Å, 4 In at 2.68 Å and 6 Ni at 3.10 Å", "Zn": "4 Pt at 2.68 Å, 4 Ni at 2.68 Å and 6 In at 3.10 Å", "In": "4 Ni at 2.68 Å, 4 Pt at 2.68 Å and 6 Zn at 3.10 Å"}, "lowest_mixture_of_other_formulas": [{"formula": "NiPtZn2", "space_group": "I4/mmm", "share_of_atoms": 0.5, "formation_energy_eV_per_atom": -0.454, "structure_is_from": "OQMD"}, {"formula": "PtIn2", "space_group": "Fm-3m", "share_of_atoms": 0.375, "formation_energy_eV_per_atom": -0.608, "structure_is_from": "the Materials Project"}, {"formula": "Ni", "share_of_atoms": 0.125}], "energy_above_that_mixture_meV_per_atom": 125}, "notes_on_the_results": {"notes": ["The formation energy is relative to ferromagnetic fcc Ni, fcc Pt, hcp Zn and tetragonal In.", "No lower state came from starting with parallel or opposed spins."]}, "run_times": {"relaxation_and_ground_state": ["The learned potential PET-OMat, first guess at the structure, which DFT may not use (4 atoms): 8 s on 4 vCPUs (AMD EPYC).", "Our DFT code, r²SCAN single point, 7 runs: from 5 s (4 atoms, 8×8×8 k-mesh, spin-polarised, light settings) to 14 s (8 atoms, 256 k-points, spin-polarised, light settings) on 4 vCPUs, summing to 72 s.", "Our DFT code, r²SCAN relaxation, 2 runs (4 atoms): 7 s (9×9×9 k-mesh, 6 steps) and 11 s (15×15×15 k-mesh, 4 steps) on 4 vCPUs (AMD EPYC).", "Our DFT code, r²SCAN single point with band energies (4 atoms, 9×9×9 k-mesh, bands at 132 k-points): 7 s on 4 vCPUs (AMD EPYC).", "Our DFT code, r²SCAN single point with density of states (4 atoms, 13×13×13 k-mesh): 9 s on 4 vCPUs (AMD EPYC).", "Our DFT code, r²SCAN+SOC single point with density of states (4 atoms, 13×13×13 k-mesh): 13 s on 16 vCPUs (AMD EPYC).", "Together these used 11 vCPU-minutes."]}}